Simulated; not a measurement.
{"formula": "Ca2Ge", "space_group": "Pnma", "property": "relaxed structure and ground state", "method": {"name": "LDA", "program": "dft", "in_general": "The crystal is relaxed with density functional theory in a plane-wave PAW code, using LDA, the local density approximation, with spin. DFT starts from a learned potential's guess (PET-MAD or PET-OMat) where that lies near the starting structure, and from the starting structure too where the guess goes far. A few collinear magnetic orders are tried wherever a moment survives, and the relaxation keeps the starting symmetry unless such an order lowers it. All this is at 0 K, for perfectly ordered crystals, without zero-point energy, spin–orbit coupling, a Hubbard U or long-range dispersion forces.", "caveats": ["Its PAW files were made for PBE, and in tests two programs' LDA formation energies typically differed by 0.01 eV per atom, and by 0.02 in oxides.", "This is the usual orthorhombic Ca₂Ge. A hexagonal structure has also been reported, whose bonds are implausible."]}, "structure": {"cell": {"a": 7.35, "b": 4.752, "c": 8.815}, "sites": [["Ca", "4c", 0.0184, 0.25, 0.1826], ["Ca", "4c", 0.1586, 0.25, 0.5758], ["Ge", "4c", 0.2515, 0.25, 0.8974]], "relaxed_in": "LDA", "starting_structure": "a calculated one from the Materials Project", "before_relaxation": {"space_group": "Pnma", "cell": {"a": 7.649, "b": 4.851, "c": 9.014}, "sites": [["Ca", "4c", 0.0182, 0.25, 0.1783], ["Ca", "4c", 0.1544, 0.25, 0.5762], ["Ge", "4c", 0.2535, 0.25, 0.8978]]}}, "values": {"volume_Å3_per_atom": 25.65, "density_g_per_cm3": 3.3, "formation_energy_eV_per_atom": -0.7, "band_gap_eV": 0.13, "least_direct_gap_eV": 0.13, "magnetic_order": "none"}, "notes_on_the_results": {"notes": ["Relaxed Ca₂Ge: space group Pnma, 12 atoms in the primitive cell, 25.65 Å³ per atom, 3.30 g/cm³", "Neighbours: Ca1 has 5 Ge (1 at 3.04, 2 at 3.17 and 2 at 3.48 Å) and 8 Ca at 3.45 to 3.86 Å. Ca2 has 4 Ge (3 at 2.92 and 1 at 3.00 Å) and 8 Ca at 3.45 to 3.62 Å. Ge has 9 Ca at 2.92 to 3.48 Å.", "Formation energy: −0.700 eV per atom, from fcc Ca (space group Fm-3m) and Ge (space group Fd-3m).", "Magnetism: no moments survive from a start with parallel spins.", "Band gap (LDA): 0.13 eV, direct, at Γ."]}, "run_times": {"this_calculation": ["LDA single point, 4 runs (12 atoms): from 7 s (54 k-points, light settings) to 16 s (144 k-points) on 4 vCPUs (Intel Xeon), summing to 46 s.", "LDA relaxation (12 atoms, 60 k-points, 5 steps): 17 s on 4 vCPUs (Intel Xeon).", "LDA single point with band energies (12 atoms, 90 k-points, bands at 95 k-points): 12 s on 16 vCPUs (AMD EPYC).", "LDA single point with band energies (12 atoms, 90 k-points, bands at 5 k-points): 14 s on 4 vCPUs (Intel Xeon).", "Together these used 8.3 vCPU-minutes."]}}